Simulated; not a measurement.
{"formula": "BaCrF5", "space_group": "C2/c", "property": "altermagnetism and spin splitting", "method": {"name": "r²SCAN+U (U = 1 eV on Cr)", "program": "dft", "known_error": "Its classing of a given order agreed with a second analysis for all 137 antiferromagnets in our tests, and r²SCAN overstated the largest splitting by 40% in the one metal that we set against photoemission (Yang et al., arXiv:2405.12575)."}, "notes": ["These values belong to the calculated collinear order, which may well not be the real one, and another order would have others.", "The remaining notes are on the crystal's structure and ground state.", "In our tests on five chlorides and bromides, the gap in r²SCAN with a U was up to 1.5 eV too narrow. We have tested no fluoride, whose gap may be several eV too narrow.", "r²SCAN+U can choose the wrong magnetic order, or give one to a crystal that really has none."], "caution": "Some of these results are doubtful; see the notes after them.", "values": {"is_altermagnet": true, "largest_spin_moment_within_a_sphere_μB": 2.38, "wave_type": "d", "mean_splitting_in_the_top_1_eV_of_filled_states_eV": 0.01, "mean_splitting_in_the_bottom_1_eV_of_empty_states_eV": 0.002, "largest_splitting_in_those_filled_states_eV": 0.052, "is_clearly_below_other_sorts_of_order": false, "best_other_order_less_best_altermagnet_meV_per_magnetic_atom": 0.0}, "structure": {"cell": {"a": 9.517, "b": 7.082, "c": 7.863, "beta": 112.54}, "sites": [["Ba", "4e", 0, 0.4514, 0.25], ["Cr", "4a", 0, 0, 0], ["F", "4e", 0, 0.0547, 0.25], ["F", "8f", 0.0207, 0.2661, -0.0267], ["F", "8f", 0.2119, 0.0296, 0.6017]], "relaxed_in": "r²SCAN+U (U = 1 eV on Cr)", "starting_structure": "a calculated one from the Open Quantum Materials Database"}, "ground_state": {"method": "r²SCAN+U", "program": "dft", "energy_above_hull_meV_per_atom": 95, "magnetic_order": "antiferromagnetic"}, "notes_on_the_results": {"notes": ["In the calculated order, spins are opposed in all of the Cr–Cr pairs at 3.93 Å. The real crystal's pattern can be another.", "It is an altermagnet, of d-wave type. No translation or inversion takes one spin's atoms to the other's, but a twofold rotation does. So the two spins' bands are split, with a sign that changes across two surfaces through Γ. Of the orders that were searched, the best that isn't an altermagnet lies within 0.5 meV per Cr of it, which is too close to rank. That compares the best order of each sort on the structure and k-points of the search's rougher runs, and so leaves out what each gains by relaxing. An order that alternates from cell to cell is no altermagnet. For each of the 5 distinct ways to double the cell, the one that is most like this order was also run, with no atom moved from this order's own relaxed structure. The lowest of those, which alternates across the (100) planes, lies within 0.5 meV per Cr of it, which is too close to rank. The energy that is given for the best other order counts the lowest of the doubled cells too.", "The splittings leave out spin–orbit coupling, and are between each band and the same band of the other spin at its k-point. A mean splitting is over a mesh of 1,009 k-points that is skewed to keep off the planes where symmetry allows no splitting. The largest splitting found in the top 1 eV of the filled states is 0.052 eV, between −0.07 and −0.02 eV from the valence top, at the zone-boundary point k = (0.5, 0.5, 0). Bands are paired in order of energy, which understates a splitting where they cross. Here k is in the reciprocal axes of the conventional cell.", "The remaining notes are on the crystal's structure and ground state.", "The crystal's relaxation moved far from the starting structure.", "The crystal lies 95 meV per atom above another structure of this formula, one from the Materials Project in space group P2_12_12_1.", "In rougher runs, whose k-points may differ, another magnetic order lies only 2.9 meV per Cr above the one that is given, and has a gap in r²SCAN+U that is about 0.4 eV narrower."]}, "run_times": {"this_property": ["r²SCAN+U single point with band energies (14 atoms, 192 k-points, bands at 504 k-points, spin-polarised): 2.0 min on 16 vCPUs (Intel Xeon).", "r²SCAN+U single point, 6 runs (spin-polarised): from 19 s (14 atoms, 96 k-points) to 54 s (28 atoms, 48 k-points) on 16 vCPUs, summing to 3.1 min.", "Together these used 83 vCPU-minutes."]}}